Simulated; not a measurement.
{"formula": "FePd5Zn4", "space_group": "P4/mmm", "property": "plasma frequency and Fermi velocity", "method": {"name": "r²SCAN", "program": "The DFT code and BoltzTraP2 26.3.1", "known_error": "In our tests on 28 metals, its plasma frequencies missed the measured ones by 13% in the median and were mostly too high, most of all in the magnets Fe and FeSn, at 1.7 and 2.6 times the measured."}, "notes": ["BoltzTraP2 interpolated the bands from 387 irreducible k-points. The sums over the Fermi surface are at 300 K, without spin–orbit coupling. The plasma frequency is Drude's, unscreened. All electrons are taken to have one mean free path λ, which isn't calculated. Correlations that make electrons heavier are left out.", "These are the figures of the magnetic order that is given, and can change much with that order.", "The remaining notes are on the crystal's structure and ground state.", "r²SCAN puts the magnetic metals Cr, Fe and Co too low in energy beside many of their compounds, so one that has been made can seem unstable, most of all where that element is among its competing phases.", "r²SCAN can give a metal moments that are too large, or that the real one lacks, and can choose the wrong order."], "caution": "The crystal's structure or ground state is in some doubt; see the notes after the results.", "structure": {"cell": {"a": 2.878, "c": 16.827}, "sites": [["Fe", "1a", 0, 0, 0], ["Pd", "1d", 0.5, 0.5, 0.5], ["Pd", "2h", 0.5, 0.5, 0.1001], ["Pd", "2h", 0.5, 0.5, 0.3002], ["Zn", "2g", 0, 0, 0.2004], ["Zn", "2g", 0, 0, 0.4001]], "relaxed_in": "r²SCAN", "starting_structure": "a calculated one from the Alexandria database"}, "values": {"plasma_frequency_eV": 5.99, "rms_fermi_velocity_1e5_m_per_s": 7.89, "resistivity_times_mean_free_path_1e-16_ohm_m2": 13.1, "lowest_plasma_frequency_eV": 5.46, "highest_plasma_frequency_eV": 6.91, "resistivity_times_mean_free_path_along_best_axis_1e-16_ohm_m2": 11.5, "resistivity_times_mean_free_path_along_worst_axis_1e-16_ohm_m2": 14.0, "spin_polarisation_of_current_percent": 53}, "ground_state": {"method": "r²SCAN", "program": "dft", "energy_above_hull_meV_per_atom": 14, "magnetic_order": "ferromagnetic", "kind_of_order_is_decided_in_this_method": false}, "notes_on_the_results": {"notes": ["The plasma frequency is 5.46 eV in the ab plane and 6.91 along c, with a root mean square of 5.99.", "The resistivity times λ is 14.0 × 10⁻¹⁶ Ω m² in the ab plane and 11.5 along c, with a harmonic mean of 13.1.", "The mean plasma frequency is 5.24 eV for the majority spin and 2.89 eV for the minority spin, which add in squares. In these sums the two spins have 0.10 and 0.21 states per eV and atom, with root-mean-square velocities of 12.0 and 4.65 × 10⁵ m/s. With one relaxation time, the current's spin polarisation is 53%, in favour of the majority spin.", "The remaining notes are on the crystal's structure and ground state.", "The magnetic order is undecided, since the lowest states are too close to rank with confidence.", "The magnetic order is in doubt, since the runs that ranked the orders may have filled the orbitals differently."]}, "run_times": {"this_property": ["r²SCAN single point with band energies, 5 runs (10 atoms, 576 k-points, spin-polarised): from 17 s (bands at 70 k-points) to 41 s (bands at 320 k-points) on 16 vCPUs (AMD EPYC), summing to 2.3 min.", "BoltzTraP2, band interpolation and Boltzmann transport, 3 runs (10 atoms, 20 bands): from 27 s (70 irreducible k-points) to 45 s (387 irreducible k-points) on 4 vCPUs (AMD EPYC), summing to 1.7 min.", "Together these used 44 vCPU-minutes."]}}